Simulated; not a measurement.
{"formula": "Ti2Cr3Fe", "space_group": "R-3m", "property": "magnetic moments under pressure", "method": {"name": "r²SCAN, from cells of slightly less and more volume with the shape and atoms relaxed, at 0 K", "program": "dft", "known_error": "In our tests of r²SCAN on three strongly magnetic metals, the net moment's fall with pressure was within 12% of the measured one in two of them, but three times too small in YFe₂, and in 29 crystals whose d ln m/d ln V was 1 or more, another meta-GGA found no magnetic order in half, and typically differed by a factor of two in the rest."}, "notes": ["r²SCAN can give V, Cr or Mn moments that are too large, or that the real metal lacks, and may then make it far too soft. In one test, on ten metals in which a third or more of the atoms were of those elements and had at least 1 μB, three bulk moduli were 24 to 43% below the measured ones, and the rest within 18%.", "The remaining notes are on the crystal's structure and ground state.", "r²SCAN puts the magnetic metals Cr, Fe and Co too low in energy beside many of their compounds, so one that has been made can seem unstable, most of all where that element is among its competing phases.", "r²SCAN can give a metal moments that are too large, or that the real one lacks, and can choose the wrong order."], "caution": "Some of these results are doubtful; see the notes after them.", "structure": {"cell": {"a": 4.779, "c": 12.159}, "sites": [["Ti", "6c", 0, 0, 0.3746], ["Cr", "9d", 0.5, 0, 0.5], ["Fe", "3a", 0, 0, 0]], "relaxed_in": "r²SCAN", "starting_structure": "a calculated one from the Alexandria database"}, "values": {"log_moment_slope_with_log_volume": 6.03, "hydrostatic_bulk_modulus_GPa": 130}, "ground_state": {"method": "r²SCAN", "program": "dft", "energy_above_hull_meV_per_atom": 137, "magnetic_order": "ferrimagnetic", "kind_of_order_is_decided_in_this_method": false}, "notes_on_the_results": {"notes": ["With 2% less and more volume (steps of 0.02 in ln V), and the shape and atoms relaxed, in the same magnetic order, the pressure changes by +2.81 and −2.39 GPa, which is a bulk modulus of 130 GPa. Each 1% of volume changes a by 0.35% and c by 0.29%.", "The integral of the spin density's size, which is 1.11 μB per atom, changes by −12.02% when squeezed and by +12.11% when stretched, so d ln m/d ln V is 6.03. The net moment changes by −0.105 and +0.088 μB per formula unit.", "Its elastic constants didn't settle whether the structure is mechanically stable, and these results are for it with its symmetry kept.", "The remaining notes are on the crystal's structure and ground state.", "The magnetic order is undecided, since the lowest states are too close to rank with confidence.", "In its magnetic order, a distortion strains the crystal by up to 2.5%, which is averaged out in the structure that is given."]}, "run_times": {"this_property": ["r²SCAN relaxation in a fixed cell, 9 runs (6 atoms, 1,100 k-points, spin-polarised): from 27 s to 46 s (both of those: 3 steps) on 16 vCPUs (Intel Xeon), summing to 5.2 min."]}}